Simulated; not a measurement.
{"formula": "ZrRu", "space_group": "Pm-3m", "property": "surface energy and work function", "of": {"face": "(1 1 1)", "termination": "half a plane of Ru, with Zr at 0.94 Å beneath it as cut"}, "method": {"name": "r²SCAN on a slab", "program": "dft", "known_error": "In our r²SCAN tests, work functions were 0.2 eV too low on average and up to 0.7 (37 faces of 16 crystals), and five elements' mean surface energies within 21% of measurement; compounds' are untested."}, "notes": ["The surface stress is rough: in our test on one face of a metal, it went from 0.8 to 1.9 N/m with the mesh and the thickness.", "The cut leaves half of one plane on each side, and a face that ends in a whole plane can have very different values.", "The cut breaks 32.6 Zr–Ru (2.82 Å), 16.3 Ru–Ru (3.26 Å) and 16.3 Zr–Zr (3.26 Å) bonds per nm², for the two new faces together.", "The slab is bare and stoichiometric. A learned potential (PET-OMat) chose its cut and starting positions, from which r²SCAN relaxed it. A reconstruction may have been missed, and no other thickness was tried."], "values": {"surface_energy_J_per_m2": 2.53, "work_function_eV": 3.61, "tensile_surface_stress_averaged_over_directions_N_per_m": 2.6, "outer_atoms_move_out_from_slab_middle_A": {"Ru": -0.44}}, "structure": {"cell": {"a": 3.259}, "sites": [["Zr", "1a", 0, 0, 0], ["Ru", "1b", 0.5, 0.5, 0.5]], "relaxed_in": "r²SCAN", "starting_structure": "a measured one from the Crystallography Open Database", "slab": {"atoms": 32, "thickness_A": 15.1, "surface_cell": {"a": 4.61, "b": 7.98, "gamma": 90.0}}}, "ground_state": {"method": "r²SCAN", "program": "dft", "energy_above_hull_meV_per_atom": 0, "magnetic_order": "none"}, "notes_on_the_results": {"notes": ["Another cut of this face gives 2.59 J/m², as the mean of its two sides."]}, "run_times": {"this_property": ["The learned potential PET-OMat, first guess at the structure, which DFT may not use (2 atoms): 10 s on 4 vCPUs (AMD EPYC).", "The learned potential PET-OMat, screening and relaxations of candidate slabs, 3 runs (at most 112 atoms): from 16 s (1 face) to 37 s (7 faces) on 16 vCPUs, summing to 72 s.", "r²SCAN relaxation in a fixed cell (14 atoms, 96 k-points, cell with vacuum, 5 steps): 52 s on 4 vCPUs (Intel Xeon 6975P-C).", "r²SCAN relaxation in a fixed cell, 3 runs (cell with vacuum): from 16 s (16 atoms, 64 k-points, 4 steps) to 38 s (32 atoms, 40 k-points, 6 steps) on 16 vCPUs (AMD EPYC), summing to 72 s.", "r²SCAN single point, 6 runs: from 14 s (4 atoms, 2,880 k-points) to 73 s (14 atoms, 204 k-points, cell with vacuum) on 4 vCPUs, summing to 3.8 min.", "r²SCAN single point, 2 runs (cell with vacuum): 21 s (20 atoms, 144 k-points) and 38 s (32 atoms, 84 k-points) on 16 vCPUs (AMD EPYC).", "Together these used 73 vCPU-minutes.", "These runs were for 4 cuts of its faces together."]}}